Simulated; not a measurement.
{"formula": "BaIr2As2", "space_group": "C2/c", "property": "relaxed structure and formation energy", "method": {"name": "r²SCAN", "program": "our DFT code", "known_error": "On compounds other than oxides and halides in our tests, it missed measured formation enthalpies by 0.06 eV per atom and volumes by 1.6% on average. Its competing phases and elements may have used any of our builds. Put on one zero, their energies agreed within 0.13 meV per atom in nine of ten, but about one magnetic run in fifty ended in another state."}, "notes": ["A learned potential took the relaxation's first steps, and DFT finished it. No distortion of lower symmetry was looked for, except any that an order of spins or orbitals brings, so the crystal may be unstable against one.", "The values with spin–orbit coupling rest on a further run, with no atom moved. All the others leave it out. In our tests on six compounds, our DFT code and VASP differed by 0.01 eV per atom on average in the coupling's effect on the formation energy.", "The hull is built from a list of measured and predicted phases of these elements, in the same method. Most of those were relaxed by a learned potential and then loosely by DFT, which in a few left the potential's cell as it was.", "In our tests the cohesive energies of 22 transition metals missed by 0.4 eV per atom on average, and a compound carries its elements' errors in proportion.", "The states at the Fermi level are averaged over about 0.1 eV.", "The formation energy is relative to bcc Ba, fcc Ir and black As (not its usual form)."], "structure": {"cell": {"a": 11.127, "b": 6.959, "c": 7.84, "beta": 132.79}, "sites": [["Ba", "4e", 0, 0.1184, 0.25], ["Ir", "8f", 0.1099, 0.3937, 0.7072], ["As", "8f", 0.1876, 0.3595, 0.0872]], "relaxed_in": "r²SCAN", "before_relaxation": {"source": "a calculated one from the Alexandria database", "space_group": "C2/c", "cell": {"a": 11.248, "b": 6.987, "c": 7.943, "beta": 132.79}, "sites": [["Ba", "4e", 0, 0.1202, 0.25], ["Ir", "8f", 0.1094, 0.3935, 0.707], ["As", "8f", 0.1878, 0.3602, 0.0865]]}}, "values": {"formation_energy_eV_per_atom": -0.729, "energy_above_hull_meV_per_atom": 24, "cohesive_energy_eV_per_atom": 5.13, "band_gap_eV": 0.0, "states_at_fermi_level_per_eV_per_atom": 0.3, "unenhanced_sommerfeld_coefficient_mJ_per_K2_per_mol_of_atoms": 0.72, "density_g_per_cm3": 10.01, "volume_Å3_per_atom": 22.27, "magnetic_order": "none", "formation_energy_with_spin_orbit_eV_per_atom": -0.716, "band_gap_with_spin_orbit_eV": 0.0, "states_at_fermi_level_with_spin_orbit_per_eV_per_atom": 0.29, "dimensions_of_bonding": 3, "is_polar": false, "nearest_neighbours_Å": {"Ir–As": 2.38, "Ba–As": 3.31}, "neighbours": {"Ba": "8 As at 3.31 to 3.86 Å and 8 Ir at 3.47 to 3.86 Å [2 more As at 4.13 Å]", "Ir": "4 As at 2.38 to 2.49 Å and 2 Ir at 2.82 and 2.94 Å [IrAs₄, with angles of 74 to 128°]", "As": "4 Ir at 2.38 to 2.49 Å and 4 Ba at 3.31 to 3.86 Å"}, "lowest_mixture_of_other_formulas": [{"formula": "BaIrAs", "space_group": "P2_13", "share_of_atoms": 0.6, "formation_energy_eV_per_atom": -0.924, "structure_is_by_analogy": true}, {"formula": "IrAs2", "space_group": "P2_1/c", "share_of_atoms": 0.3, "formation_energy_eV_per_atom": -0.555, "structure_is_from": "the Materials Project"}, {"formula": "Ir", "share_of_atoms": 0.1}], "energy_above_that_mixture_meV_per_atom": -8}, "notes_on_the_results": {"notes": ["Through its 8 As, Ba shares faces with 2 Ba and 4 Ir, edges with 4 Ba and 4 Ir, and corners with 8 Ba and 12 Ir. Through its 4 As, Ir shares faces with 2 Ba, edges with 2 Ba and 3 Ir, and corners with 6 Ba and 6 Ir (Ir–As–Ir 119 to 139°).", "The crystal lies 24 meV per atom above another structure of this formula, one built by analogy with a form of BaRh₂As₂, in space group I4/mmm. That structure has a formation energy of −0.754 eV per atom and 21.5 Å³ per atom, and is listed with 5 atoms in its primitive cell. On its own mesh of k-points, that structure's gap is zero in r²SCAN.", "No lower state came from starting with parallel spins."]}, "run_times": {"relaxation_and_ground_state": ["The learned potential PET-MAD, first guess at the structure, which DFT may not use (10 atoms): 15 s on 4 vCPUs (Intel Xeon).", "Our DFT code, r²SCAN single point, 2 runs (10 atoms): 16 s (180 k-points, light settings) and 23 s (45 k-points, spin-polarised) on 4 vCPUs (Intel Xeon).", "Our DFT code, r²SCAN single point, 3 runs (10 atoms): from 7 s (180 k-points, spin-polarised, light settings) to 16 s (384 k-points) on 16 vCPUs, summing to 36 s.", "Our DFT code, r²SCAN relaxation (10 atoms, 180 k-points, 7 steps): 21 s on 16 vCPUs (Intel Xeon).", "Our DFT code, r²SCAN single point with band energies (10 atoms, 6×6×6 k-mesh, bands at 282 k-points): 12 s on 16 vCPUs (AMD EPYC).", "Our DFT code, r²SCAN single point with density of states (10 atoms, 100 k-points, 800-point k-mesh for the density of states): 7 s on 16 vCPUs (AMD EPYC).", "Our DFT code, r²SCAN+SOC single point with density of states (10 atoms, 100 k-points, 800-point k-mesh for the density of states): 39 s on 16 vCPUs (AMD EPYC).", "Together these used 34 vCPU-minutes."]}}